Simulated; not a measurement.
{"material": "amorphous SiO₂/largely crystalline HfO₂ with an oxide layer of 75% Tb and 25% Sc", "family": "dipole layers between amorphous silica and largely crystalline hafnia", "design": {"dopant": "Sc", "codopant": "Tb", "share": 75}, "added_cations_1e14_per_cm2": {"Sc": 1.81, "Tb": 5.44}, "method": "Learned potentials made this structure. NEP89 quenched the two films, and PET-MAD relaxed them, and then, with every mass set to 25 u, melted the middle of the stack at 5000 K, held it at 3200 K for 4.5 ps, cooled it to 1400 K in 9 ps and then to 100 K, and relaxed it. r²SCAN in our DFT code at 500 eV (PAW, Γ point, dipole correction) then relaxed it for up to 12 steps, towards 0.12 eV/Å. Atoms tagged 0 stayed where the potentials put them, and those tagged 2 moved as one body. The undoped stacks' and crystalline oxides' values were calculated beforehand in our DFT code, with the same PAW files. A threshold shift is the vacuum step of a blank, which is the same stack with a layer of HfO₂, less this stack's. The learned potential is poor for open 4f shells, so it melted Y in place of Tb, and only the DFT relaxation tells the two apart. There Tb is trivalent, with its 4f electrons held in the core, so their levels are left out of the gap.", "check_against_measurements": "This method missed its check: for six elements, differences between mean shifts were 0.32 V off, where 0.25 was allowed and predicting no change gives 0.44. That supports a large change's direction, and not its size. The other quantities are unchecked. Measured with Sc alone, in other stacks: −0.05 V for a whole film of its oxide, with fixed charge taken out (Adachi et al., ECS Transactions 11(4), 157, 2007). No measured shift was compared for Tb.", "limits": "There is no silicon channel, gate metal or fixed charge, and the layer was put at the interface by hand. The potentials have no explicit long-range electrostatics. PET-MAD's energies favour large dipoles more than r²SCAN's do, so it probably exaggerates differences between layers. The slab's free faces can set its gap. The melt's height is fixed by an assumed volume for each oxide, which the added thickness mostly repeats.", "note": "This is one small glass. Its step scatters from glass to glass by 0.6 to 1.2 V, depending on the layer, so only the mean of many is a prediction. A state's shares are as our DFT code divides it among the atoms, and another division would give other shares.", "caution": "Some of these results are doubtful; see the notes after them.", "zero_of_the_shifts": "The blank only adds HfO₂ to HfO₂, which should shift nothing, yet its vacuum step lies 0.26 ± 0.05 V from that of the stack with no layer, for an unknown cause. So the zero of these shifts is unsure by about that much, and those from the blank were mostly more negative than the measured ones. This layer's mean shift is negative from the blank and positive from the stack with no layer, so the calculation doesn't show which way it moves a threshold.", "threshold_shift_of_all_cells_V": {"mean": -0.254, "standard_error": 0.078, "cells": 127, "mean_from_the_stack_with_no_layer": 0.014}, "r2SCAN": {"vacuum_step_hafnia_less_silica_eV": -1.509, "slab_gap_eV": 4.05, "highest_filled_state_shares": {"O": 0.95, "Si": 0.03, "Hf": 0.0, "Tb": 0.02, "Sc": 0.0}, "lowest_empty_state_shares": {"O": 0.4, "Si": 0.0, "Hf": 0.58, "Tb": 0.0, "Sc": 0.01}, "threshold_shift_V": 0.543, "largest_force_left_eV_per_angstrom": 0.049, "dopants": {"Sc": {"effective_coordination_number": 4.74, "oxygen_bond_angstrom": 2.063, "share_of_its_oxygens_on_Si": 0.4, "share_of_its_oxygens_on_Hf": 0.8}, "Tb": {"effective_coordination_number": 5.11, "oxygen_bond_angstrom": 2.289, "share_of_its_oxygens_on_Si": 0.7, "share_of_its_oxygens_on_Hf": 0.3}}, "Si_O_Si_bridges": 39, "oxygens_on_one_Si": 18, "O_O_bonds": 0}, "HSE06_on_that_structure": {"vacuum_step_hafnia_less_silica_eV": -1.611, "slab_gap_eV": 5.151}, "structure_from_the_learned_potentials": {"cell_angstrom": [10.5, 10.5, 29.0], "elements": "O Si Si Si O O O Si O O O O O O O Si O O Si Si O O Si O O Si O O Si O Si O Si O Si O O O Si O O O O O Si Si O O O Si O O O O Si O O Si O O O O O Si O Si O Si Si Si O O O O Hf O O O Hf Hf O Hf O Hf Hf O O Hf O O O O Hf O O O O Hf Hf O O O Hf O O Hf O O O O Hf O Hf Hf O O Hf Hf Hf O O O O O O O O O Hf O O Hf Hf Hf Hf O O O O Hf O O O O Tb Tb O O O Tb O Sc Sc O O O Tb O O O Tb O Tb O", "tags": "00010101100101010011101101110001011110000001000010010101011110101100010112121211111222221212111212222222112122211212121121221211112122121122211111111111111111111111", "positions_angstrom": [[7.743, 0.365, 5.538], [9.655, 6.299, 8.157], [7.18, 1.645, 6.413], [9.86, 5.523, 11.141], [1.966, 5.513, 5.74], [2.699, 4.015, 9.601], [10.245, 7.582, 7.372], [3.299, 9.439, 9.948], [0.359, 10.454, 10.997], [6.762, 8.245, 5.343], [7.498, 1.3, 7.991], [9.258, 1.824, 10.252], [8.402, 5.485, 7.506], [4.78, 8.739, 9.812], [0.429, 5.288, 8.078], [8.225, 2.72, 11.307], [3.124, 0.401, 6.764], [3.268, 7.054, 7.502], [3.364, 8.824, 15.444], [2.001, 3.82, 11.032], [8.626, 8.769, 13.17], [9.973, 4.476, 5.786], [5.112, 7.603, 13.646], [6.156, 8.785, 14.061], [5.882, 6.712, 7.331], [9.737, 7.672, 13.56], [9.773, 6.53, 12.404], [7.343, 10.058, 10.057], [1.796, 0.036, 7.634], [5.55, 1.588, 6.214], [4.544, 6.226, 8.089], [2.864, 8.151, 11.03], [3.195, 3.532, 8.181], [9.45, 6.394, 9.787], [10.337, 2.071, 16.533], [0.792, 9.188, 17.98], [8.541, 5.977, 17.917], [1.057, 1.199, 8.529], [6.973, 10.341, 8.54], [4.412, 6.795, 5.204], [4.245, 4.676, 7.706], [9.366, 8.758, 5.352], [4.045, 2.17, 8.289], [5.219, 7.223, 12.082], [7.913, 9.271, 5.932], [8.308, 4.665, 6.109], [7.144, 5.593, 5.305], [2.264, 9.379, 8.68], [3.18, 3.698, 12.103], [2.872, 6.86, 5.924], [5.365, 10.351, 8.182], [4.564, 6.227, 9.722], [7.734, 9.245, 7.581], [3.358, 0.243, 10.882], [6.051, 6.814, 5.719], [1.191, 2.411, 10.947], [7.751, 3.126, 6.083], [4.391, 7.461, 10.733], [2.167, 9.854, 15.356], [6.145, 9.433, 18.38], [3.065, 7.496, 16.324], [1.903, 3.441, 7.169], [9.649, 6.919, 15.039], [0.908, 4.65, 6.646], [0.897, 5.005, 11.174], [6.284, 9.291, 15.631], [0.64, 10.018, 6.663], [0.274, 8.526, 6.172], [4.538, 0.976, 7.331], [0.369, 1.333, 10.087], [1.712, 7.989, 5.534], [8.854, 4.242, 11.35], [8.828, 3.989, 19.474], [2.228, 5.815, 21.975], [10.1, 2.349, 19.703], [10.201, 2.319, 21.768], [0.706, 5.848, 17.905], [2.229, 9.315, 21.978], [4.78, 2.232, 19.536], [4.691, 5.724, 19.694], [8.67, 9.326, 17.959], [9.972, 5.83, 19.628], [0.328, 3.632, 16.448], [3.694, 9.314, 23.375], [6.359, 0.571, 22.273], [7.474, 2.322, 21.976], [4.946, 5.82, 21.791], [6.359, 7.569, 22.274], [5.092, 6.332, 14.608], [4.989, 0.568, 23.748], [3.591, 7.547, 19.96], [7.805, 4.071, 23.792], [9.961, 9.302, 19.619], [6.091, 4.114, 20.05], [1.309, 2.429, 18.678], [7.471, 9.32, 21.978], [9.248, 1.874, 17.773], [3.694, 2.313, 23.375], [8.951, 2.319, 23.356], [10.243, 7.569, 23.723], [7.803, 0.572, 23.791], [10.2, 5.818, 21.768], [3.693, 5.814, 23.373], [4.946, 9.319, 21.792], [3.296, 9.322, 18.245], [2.178, 0.526, 18.468], [2.546, 7.563, 23.791], [8.829, 7.59, 19.849], [2.546, 4.064, 23.791], [4.99, 7.565, 23.748], [1.114, 0.564, 22.256], [3.574, 3.896, 19.5], [2.208, 7.614, 18.45], [1.114, 4.064, 22.253], [8.431, 1.823, 12.712], [2.546, 0.564, 23.796], [7.288, 4.165, 18.151], [8.951, 5.818, 23.356], [2.085, 4.16, 17.984], [3.27, 5.889, 18.166], [10.245, 4.066, 23.724], [6.107, 7.43, 20.022], [10.242, 0.569, 23.724], [4.99, 4.068, 23.749], [5.855, 5.67, 17.902], [4.947, 2.321, 21.792], [6.418, 2.32, 18.084], [3.269, 4.03, 16.32], [4.685, 9.351, 19.747], [3.749, 1.669, 17.759], [2.229, 2.313, 21.977], [7.331, 7.691, 18.342], [1.114, 7.565, 22.253], [8.95, 9.318, 23.356], [7.447, 0.516, 18.396], [7.473, 5.819, 21.976], [0.863, 7.531, 20.047], [0.76, 4.258, 20.141], [7.804, 7.569, 23.79], [6.359, 4.07, 22.274], [10.199, 9.319, 21.768], [8.827, 0.583, 19.876], [0.844, 0.424, 20.084], [3.146, 1.076, 13.497], [4.597, 2.104, 12.112], [2.13, 9.891, 12.684], [3.587, 0.608, 20.044], [9.637, 1.298, 15.28], [3.631, 8.372, 13.858], [8.695, 10.273, 11.649], [0.54, 8.672, 13.756], [9.606, 5.367, 16.291], [4.33, 5.762, 16.314], [4.677, 9.715, 15.891], [5.48, 2.266, 14.25], [7.101, 0.171, 15.973], [3.747, 1.764, 15.452], [1.101, 1.049, 16.698], [6.785, 7.972, 16.407], [6.636, 2.643, 11.102], [0.048, 9.679, 15.825], [8.009, 3.966, 16.212], [7.566, 2.113, 14.806], [6.151, 0.655, 20.111]]}, "structure_after_r2SCAN": {"cell_angstrom": [10.5, 10.5, 29.0], "elements": "O Si Si Si O O O Si O O O O O O O Si O O Si Si O O Si O O Si O O Si O Si O Si O Si O O O Si O O O O O Si Si O O O Si O O O O Si O O Si O O O O O Si O Si O Si Si Si O O O O Hf O O O Hf Hf O Hf O Hf Hf O O Hf O O O O Hf O O O O Hf Hf O O O Hf O O Hf O O O O Hf O Hf Hf O O Hf Hf Hf O O O O O O O O O Hf O O Hf Hf Hf Hf O O O O Hf O O O O Tb Tb O O O Tb O Sc Sc O O O Tb O O O Tb O Tb O", "tags": "00010101100101010011101101110001011110000001000010010101011110101100010112121211111222221212111212222222112122211212121121221211112122121122211111111111111111111111", "positions_angstrom": [[7.743, 0.365, 5.538], [9.655, 6.299, 8.157], [7.18, 1.645, 6.413], [9.783, 5.549, 11.084], [1.966, 5.513, 5.74], [2.667, 4.008, 9.596], [10.245, 7.582, 7.372], [3.475, 9.384, 9.767], [0.374, 10.504, 10.961], [6.762, 8.245, 5.343], [7.498, 1.3, 7.991], [9.262, 1.832, 10.117], [8.402, 5.485, 7.506], [4.869, 8.549, 9.512], [0.429, 5.288, 8.078], [8.173, 2.737, 11.077], [3.124, 0.401, 6.764], [3.268, 7.054, 7.502], [3.492, 8.81, 15.087], [1.947, 3.888, 11.03], [9.028, 9.037, 13.457], [9.973, 4.476, 5.786], [5.336, 7.648, 13.368], [6.372, 8.876, 13.683], [5.882, 6.712, 7.331], [9.924, 7.666, 13.435], [9.504, 6.571, 12.319], [7.332, 10.059, 10.064], [1.796, 0.036, 7.634], [5.55, 1.588, 6.214], [4.544, 6.226, 8.089], [3.043, 8.148, 10.911], [3.195, 3.532, 8.181], [9.425, 6.451, 9.757], [10.458, 2.069, 16.078], [0.899, 9.205, 17.54], [8.611, 5.955, 17.576], [1.057, 1.199, 8.529], [6.973, 10.341, 8.54], [4.412, 6.795, 5.204], [4.245, 4.676, 7.706], [9.366, 8.758, 5.352], [4.045, 2.17, 8.289], [5.497, 7.229, 11.828], [7.913, 9.271, 5.932], [8.308, 4.665, 6.109], [7.144, 5.593, 5.305], [2.264, 9.379, 8.68], [3.123, 3.797, 12.098], [2.872, 6.86, 5.924], [5.365, 10.351, 8.182], [4.569, 6.082, 9.706], [7.734, 9.245, 7.581], [3.585, 0.211, 10.645], [6.051, 6.814, 5.719], [1.145, 2.471, 10.93], [7.751, 3.126, 6.083], [4.509, 7.396, 10.597], [2.28, 9.82, 14.95], [6.261, 9.424, 17.955], [3.144, 7.47, 15.933], [1.903, 3.441, 7.169], [9.872, 6.994, 14.927], [0.908, 4.65, 6.646], [0.834, 5.077, 11.188], [6.442, 9.306, 15.285], [0.64, 10.018, 6.663], [0.274, 8.526, 6.172], [4.538, 0.976, 7.331], [0.371, 1.376, 10.048], [1.712, 7.989, 5.534], [8.82, 4.244, 11.202], [8.95, 3.959, 19.059], [2.347, 5.814, 21.522], [10.19, 2.313, 19.256], [10.32, 2.318, 21.316], [0.766, 5.856, 17.495], [2.348, 9.314, 21.525], [4.882, 2.219, 19.086], [4.784, 5.731, 19.259], [8.794, 9.343, 17.534], [10.061, 5.838, 19.215], [0.441, 3.63, 16.062], [3.814, 9.313, 22.923], [6.478, 0.57, 21.821], [7.593, 2.321, 21.523], [5.065, 5.819, 21.339], [6.478, 7.568, 21.821], [5.327, 6.389, 14.341], [5.108, 0.567, 23.295], [3.699, 7.559, 19.525], [7.924, 4.07, 23.34], [10.082, 9.312, 19.18], [6.21, 4.121, 19.618], [1.421, 2.4, 18.281], [7.59, 9.32, 21.526], [9.382, 1.833, 17.324], [3.813, 2.312, 22.923], [9.07, 2.318, 22.904], [10.362, 7.568, 23.27], [7.922, 0.571, 23.338], [10.319, 5.817, 21.316], [3.812, 5.813, 22.921], [5.065, 9.318, 21.34], [3.407, 9.317, 17.804], [2.282, 0.515, 18.018], [2.665, 7.562, 23.339], [8.945, 7.616, 19.436], [2.666, 4.063, 23.339], [5.109, 7.564, 23.296], [1.234, 0.563, 21.804], [3.694, 3.882, 19.084], [2.308, 7.625, 18.017], [1.233, 4.063, 21.801], [8.329, 1.852, 12.489], [2.665, 0.563, 23.344], [7.37, 4.188, 17.776], [9.07, 5.817, 22.903], [2.13, 4.174, 17.644], [3.327, 5.876, 17.785], [10.364, 4.065, 23.272], [6.219, 7.418, 19.583], [10.361, 0.568, 23.271], [5.109, 4.067, 23.297], [5.91, 5.652, 17.465], [5.066, 2.32, 21.34], [6.539, 2.328, 17.624], [3.303, 4.049, 15.944], [4.787, 9.353, 19.301], [3.868, 1.654, 17.339], [2.348, 2.312, 21.525], [7.47, 7.711, 17.929], [1.233, 7.564, 21.801], [9.069, 9.318, 22.903], [7.552, 0.518, 17.956], [7.592, 5.818, 21.524], [0.972, 7.538, 19.613], [0.91, 4.292, 19.666], [7.923, 7.568, 23.338], [6.478, 4.069, 21.822], [10.318, 9.318, 21.316], [8.934, 0.592, 19.455], [0.96, 0.404, 19.642], [3.169, 1.128, 13.154], [4.594, 2.192, 11.809], [2.242, 9.862, 12.415], [3.684, 0.605, 19.606], [9.736, 1.328, 14.831], [3.847, 8.375, 13.524], [8.734, 10.31, 11.646], [0.87, 8.379, 13.365], [9.732, 5.344, 15.976], [4.382, 5.748, 15.93], [4.832, 9.618, 15.566], [5.497, 2.345, 13.924], [7.199, 0.207, 15.669], [3.689, 1.922, 15.069], [1.253, 1.087, 16.226], [7.015, 7.983, 15.992], [6.614, 2.699, 10.778], [0.086, 9.667, 15.378], [8.113, 4.002, 15.851], [7.562, 2.183, 14.582], [6.256, 0.661, 19.66]]}, "notes_on_the_results": {"known_limit": "Where our DFT code holds a lanthanide's 4f shell in the core, it uses pslibrary's PAW files with an added f projector. That projector was set by agreement with VASP, so a repeat in VASP isn't wholly independent. "}, "run_times": ["melt and quench of 2 cells with the learned potential PET-MAD, 64 runs (164 atoms): 1,965 to 4,419 s each on 4 vCPUs (AMD EPYC, Intel Xeon).", "r²SCAN relaxation in our DFT code, 128 runs (164 atoms): 109 to 863 s each on 16 vCPUs (AMD EPYC, Intel Xeon).", "HSE06 single point in our DFT code, 4 runs (164 atoms): 542 to 845 s each on 16 vCPUs (AMD EPYC, Intel Xeon)."]}